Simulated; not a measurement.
{"material": "amorphous SiO₂/largely crystalline HfO₂ with an oxide layer of 75% Ti and 25% Hg", "family": "dipole layers between amorphous silica and largely crystalline hafnia", "design": {"dopant": "Ti", "codopant": "Hg", "share": 25}, "added_cations_1e14_per_cm2": {"Hg": 1.81, "Ti": 5.44}, "method": "Learned potentials made this structure. NEP89 quenched the two films, and PET-MAD relaxed them, and then, with every mass set to 25 u, melted the middle of the stack at 5000 K, held it at 3200 K for 4.5 ps, cooled it to 1400 K in 9 ps and then to 100 K, and relaxed it. r²SCAN at 500 eV (PAW, Γ point, dipole correction) then relaxed it for up to 12 steps, towards 0.12 eV/Å. Atoms tagged 0 stayed where the potentials put them, and those tagged 2 moved as one body. The undoped stacks' and crystalline oxides' values were calculated beforehand in the DFT code, with the same PAW files. A threshold shift is the vacuum step of a blank, which is the same stack with a layer of HfO₂, less this stack's.", "check_against_measurements": "This method missed its check: for six elements, differences between mean shifts were 0.32 V off, where 0.25 was allowed and predicting no change gives 0.44. That supports a large change's direction, and not its size. The other quantities are unchecked. No measured shift was compared for Hg. Measured with Ti alone, in other stacks: about +0.25 V for 1 nm of its oxide (Maeng et al., Applied Physics Letters 96, 082905, 2010).", "limits": "There is no silicon channel, gate metal or fixed charge, and the layer was put at the interface by hand. The potentials have no explicit long-range electrostatics. PET-MAD's energies favour large dipoles more than r²SCAN's do, so it probably exaggerates differences between layers. The slab's free faces can set its gap. The melt's height is fixed by an assumed volume for each oxide, which the added thickness mostly repeats.", "note": "This is one small glass. Its step scatters from glass to glass by 0.6 to 1.2 V, depending on the layer, so only the mean of many is a prediction. A state's shares are as the DFT code divides it among the atoms, and another division would give other shares.", "zero_of_the_shifts": "The blank only adds HfO₂ to HfO₂, which should shift nothing, yet its vacuum step lies 0.26 ± 0.05 V from that of the stack with no layer, for an unknown cause. So the zero of these shifts is unsure by about that much, and those from the blank were mostly more negative than the measured ones.", "threshold_shift_of_all_cells_V": {"mean": -0.39, "standard_error": 0.068, "cells": 112, "mean_from_the_stack_with_no_layer": -0.12}, "r2SCAN": {"vacuum_step_hafnia_less_silica_eV": -0.717, "slab_gap_eV": 2.792, "highest_filled_state_shares": {"Si": 0.0, "O": 0.95, "Hf": 0.05, "Ti": 0.0, "Hg": 0.0}, "lowest_empty_state_shares": {"Si": 0.01, "O": 0.21, "Hf": 0.01, "Ti": 0.77, "Hg": 0.0}, "threshold_shift_V": -0.687, "largest_force_left_eV_per_angstrom": 0.347, "dopants": {"Hg": {"effective_coordination_number": 2.0, "oxygen_bond_angstrom": 1.955, "share_of_its_oxygens_on_Si": 1.0, "share_of_its_oxygens_on_Hf": 0.0}, "Ti": {"effective_coordination_number": 4.26, "oxygen_bond_angstrom": 1.867, "share_of_its_oxygens_on_Si": 0.45, "share_of_its_oxygens_on_Hf": 0.41}}, "Si_O_Si_bridges": 39, "oxygens_on_one_Si": 18, "O_O_bonds": 0}, "structure_from_the_learned_potentials": {"cell_angstrom": [10.5, 10.5, 29.0], "elements": "Si O Si O O Si Si O Si O O O O Si O Si O O O O Si O Si O O Si Si Si O O O O Si O O Si O O O Si O O O Si O Si O O O O O O O Si Si O O O O O O O Si Si Si O Si O O Si O O O Hf O O O Hf Hf O Hf O O O O O O O O O O Hf O O O Hf O O O Hf O O O O O Hf O O O Hf O Hf O Hf Hf O Hf O O O O O Hf Hf O Hf Hf O O O Hf O Hf Hf O O Hf O O O Hf O Hf Hf O O Ti O O O Ti Hg Ti O O Ti O Ti Ti O O O O Hg O O", "tags": "0000110001101111111110100001111010101101010011010100110011100000000011001221112122121221222111111121221122212212212212111222111122122112212221111111111111111111111111", "positions_angstrom": [[4.75, 7.036, 8.701], [2.42, 5.132, 5.955], [0.911, 1.338, 6.22], [9.968, 1.146, 5.451], [8.69, 3.634, 11.639], [7.129, 5.505, 9.325], [4.015, 5.354, 6.332], [6.361, 6.863, 8.911], [9.177, 10.267, 5.884], [10.082, 7.537, 9.628], [6.999, 9.23, 11.215], [8.077, 5.046, 8.053], [4.252, 10.403, 14.436], [4.257, 1.254, 10.964], [5.935, 4.516, 9.808], [8.5, 5.86, 16.71], [3.208, 4.549, 10.174], [9.829, 5.501, 12.509], [4.424, 0.853, 9.395], [3.4, 9.216, 11.994], [1.811, 4.773, 9.434], [4.184, 5.686, 7.941], [2.952, 8.079, 10.963], [8.884, 2.545, 8.165], [4.571, 6.675, 5.544], [6.017, 2.934, 6.307], [1.333, 4.062, 6.548], [6.84, 0.305, 11.366], [4.157, 7.366, 10.15], [4.974, 3.688, 14.776], [4.081, 6.785, 13.936], [9.097, 10.41, 7.524], [7.816, 0.841, 14.11], [2.568, 8.235, 5.563], [4.713, 2.754, 11.173], [8.727, 3.839, 7.192], [7.136, 5.467, 13.232], [6.947, 1.089, 9.906], [7.56, 3.459, 6.103], [8.244, 5.177, 12.105], [10.188, 4.301, 6.555], [5.315, 0.488, 11.902], [1.618, 2.688, 5.714], [0.97, 7.788, 8.916], [1.675, 6.312, 8.985], [10.29, 4.059, 11.815], [4.386, 8.223, 7.64], [1.202, 0.342, 14.649], [6.209, 0.022, 7.559], [9.747, 0.699, 9.948], [0.701, 8.116, 7.382], [10.209, 9.089, 5.363], [0.619, 4.236, 10.424], [4.661, 4.291, 10.794], [6.171, 10.5, 5.929], [0.667, 1.459, 7.819], [7.92, 5.908, 10.683], [4.782, 5.046, 12.196], [1.958, 8.745, 9.814], [5.818, 1.536, 5.468], [7.659, 10.104, 5.354], [1.819, 3.884, 8.07], [4.148, 8.184, 6.018], [5.887, 1.155, 8.669], [1.2, 8.951, 6.077], [4.926, 4.071, 5.915], [9.696, 1.158, 8.41], [5.078, 9.391, 5.428], [7.806, 0.949, 12.5], [2.536, 7.085, 13.546], [1.77, 10.483, 6.089], [5.759, 2.565, 7.878], [3.137, 4.475, 16.622], [4.406, 2.521, 23.222], [0.406, 9.525, 21.634], [6.885, 4.212, 20.059], [1.548, 9.786, 17.74], [5.935, 9.378, 19.258], [7.072, 7.771, 22.119], [1.783, 7.962, 19.955], [4.408, 6.02, 23.221], [3.263, 0.772, 23.644], [8.277, 4.525, 15.836], [5.705, 7.77, 23.592], [9.72, 9.232, 16.478], [0.408, 6.023, 21.634], [5.656, 9.524, 21.636], [6.956, 7.832, 20.043], [0.453, 4.271, 23.589], [8.182, 2.521, 21.83], [8.184, 6.022, 21.829], [8.05, 2.67, 16.285], [2.883, 2.001, 14.041], [3.952, 2.322, 19.246], [1.923, 5.92, 18.3], [6.199, 6.05, 19.415], [4.803, 4.68, 18.598], [9.559, 0.644, 19.676], [8.512, 4.272, 23.642], [0.144, 6.001, 19.48], [5.653, 2.522, 21.635], [3.264, 7.772, 23.643], [1.675, 0.645, 19.989], [3.865, 1.542, 16.604], [0.403, 2.52, 21.631], [9.658, 2.52, 23.218], [3.262, 4.272, 23.646], [9.61, 4.365, 19.564], [5.704, 4.27, 23.591], [9.66, 9.52, 23.222], [6.546, 0.768, 19.799], [9.657, 6.02, 23.219], [0.456, 0.772, 23.591], [5.923, 2.626, 19.363], [1.821, 4.272, 22.118], [2.934, 9.522, 21.832], [1.036, 9.209, 15.838], [5.656, 6.021, 21.634], [7.529, 5.933, 17.993], [4.018, 9.785, 18.654], [1.591, 4.269, 20.105], [8.514, 0.773, 23.646], [4.408, 9.522, 23.22], [7.071, 0.772, 22.12], [0.814, 3.595, 15.498], [0.152, 9.566, 19.58], [1.397, 5.481, 16.169], [2.025, 8.61, 14.035], [2.931, 2.522, 21.833], [2.935, 6.02, 21.832], [2.903, 7.941, 18.344], [5.704, 0.773, 23.593], [1.82, 0.771, 22.117], [2.856, 4.037, 18.651], [2.779, 1.067, 11.635], [8.183, 9.522, 21.838], [1.823, 7.771, 22.118], [2.08, 7.587, 16.487], [8.514, 7.769, 23.645], [0.455, 7.773, 23.59], [7.07, 4.271, 22.118], [1.516, 2.545, 18.111], [2.806, 0.901, 18.331], [10.359, 2.508, 19.414], [9.138, 2.364, 17.798], [0.551, 2.945, 12.717], [4.508, 1.724, 14.995], [1.556, 6.066, 14.322], [9.766, 7.796, 19.358], [9.083, 1.663, 14.764], [2.861, 10.341, 13.412], [1.042, 0.89, 10.709], [5.364, 5.416, 13.867], [8.162, 7.137, 15.766], [7.768, 9.786, 14.575], [1.031, 2.291, 14.362], [10.102, 5.888, 17.146], [7.978, 8.878, 16.135], [5.05, 4.398, 16.557], [6.883, 9.345, 17.514], [2.248, 6.971, 11.934], [6.573, 1.574, 14.927], [6.279, 2.98, 17.334], [8.594, 8.503, 10.382], [4.739, 7.379, 18.806], [5.605, 5.844, 15.85]]}, "structure_after_r2SCAN": {"cell_angstrom": [10.5, 10.5, 29.0], "elements": "Si O Si O O Si Si O Si O O O O Si O Si O O O O Si O Si O O Si Si Si O O O O Si O O Si O O O Si O O O Si O Si O O O O O O O Si Si O O O O O O O Si Si Si O Si O O Si O O O Hf O O O Hf Hf O Hf O O O O O O O O O O Hf O O O Hf O O O Hf O O O O O Hf O O O Hf O Hf O Hf Hf O Hf O O O O O Hf Hf O Hf Hf O O O Hf O Hf Hf O O Hf O O O Hf O Hf Hf O O Ti O O O Ti Hg Ti O O Ti O Ti Ti O O O O Hg O O", "tags": "0000110001101111111110100001111010101101010011010100110011100000000011001221112122121221222111111121221122212212212212111222111122122112212221111111111111111111111111", "positions_angstrom": [[4.75, 7.036, 8.701], [2.42, 5.132, 5.955], [0.911, 1.338, 6.22], [9.968, 1.146, 5.451], [8.89, 3.608, 11.707], [7.157, 5.521, 9.326], [4.015, 5.354, 6.332], [6.361, 6.863, 8.911], [9.177, 10.267, 5.884], [10.096, 7.742, 9.693], [6.844, 9.329, 11.132], [8.077, 5.046, 8.053], [4.673, 10.351, 14.442], [4.189, 1.196, 10.841], [5.972, 4.55, 9.848], [9.065, 5.78, 16.637], [3.224, 4.856, 10.235], [10.042, 5.532, 12.425], [4.484, 0.586, 9.365], [3.705, 9.256, 11.859], [1.842, 4.784, 9.428], [4.184, 5.686, 7.941], [3.058, 8.132, 10.923], [8.884, 2.545, 8.165], [4.571, 6.675, 5.544], [6.017, 2.934, 6.307], [1.333, 4.062, 6.548], [6.826, 0.408, 11.365], [4.221, 7.338, 10.156], [5.49, 3.65, 14.786], [4.364, 6.738, 13.784], [9.097, 10.41, 7.524], [8.126, 0.724, 14.074], [2.568, 8.235, 5.563], [4.381, 2.729, 10.561], [8.727, 3.839, 7.192], [7.347, 5.518, 13.135], [6.942, 1.197, 9.912], [7.56, 3.459, 6.103], [8.464, 5.186, 12.034], [10.188, 4.301, 6.555], [5.329, 0.801, 11.942], [1.618, 2.688, 5.714], [0.97, 7.788, 8.916], [1.541, 6.281, 8.948], [10.492, 4.037, 11.857], [4.386, 8.223, 7.64], [1.753, 0.443, 14.632], [6.209, 0.022, 7.559], [9.719, 0.707, 9.95], [0.701, 8.116, 7.382], [10.209, 9.089, 5.363], [0.72, 4.127, 10.407], [4.639, 4.282, 10.741], [6.171, 10.5, 5.929], [0.667, 1.459, 7.819], [8.072, 5.881, 10.612], [4.914, 4.656, 12.274], [2.036, 8.719, 9.772], [5.818, 1.536, 5.468], [7.659, 10.104, 5.354], [1.819, 3.884, 8.07], [4.148, 8.184, 6.018], [5.887, 1.155, 8.669], [1.2, 8.951, 6.077], [4.926, 4.071, 5.915], [9.696, 1.158, 8.41], [5.078, 9.391, 5.428], [7.895, 0.898, 12.474], [2.814, 7.118, 13.508], [1.77, 10.483, 6.089], [5.759, 2.565, 7.878], [3.744, 4.535, 16.592], [5.06, 2.536, 23.187], [1.06, 9.54, 21.599], [7.503, 4.223, 20.022], [2.101, 9.803, 17.737], [6.544, 9.378, 19.213], [7.726, 7.786, 22.084], [2.433, 7.977, 19.921], [5.063, 6.035, 23.186], [3.917, 0.787, 23.609], [8.825, 4.435, 15.77], [6.359, 7.785, 23.556], [10.242, 9.245, 16.32], [1.062, 6.038, 21.598], [6.31, 9.539, 21.6], [7.575, 7.836, 19.99], [1.107, 4.286, 23.553], [8.836, 2.536, 21.795], [8.838, 6.037, 21.793], [8.604, 2.576, 16.259], [3.481, 2.034, 13.839], [4.564, 2.308, 19.196], [2.505, 5.936, 18.244], [6.801, 6.056, 19.388], [5.418, 4.663, 18.571], [10.167, 0.635, 19.63], [9.166, 4.287, 23.606], [0.777, 5.985, 19.473], [6.308, 2.538, 21.6], [3.918, 7.788, 23.608], [2.28, 0.674, 19.966], [4.301, 1.556, 16.54], [1.057, 2.536, 21.596], [10.312, 2.536, 23.183], [3.916, 4.287, 23.611], [10.249, 4.343, 19.555], [6.358, 4.286, 23.556], [10.314, 9.536, 23.187], [7.159, 0.768, 19.737], [10.311, 6.036, 23.184], [1.11, 0.788, 23.556], [6.532, 2.633, 19.342], [2.475, 4.287, 22.083], [3.588, 9.538, 21.796], [1.584, 9.289, 15.827], [6.31, 6.036, 21.599], [8.047, 5.867, 17.883], [4.627, 9.783, 18.58], [2.264, 4.331, 20.074], [9.168, 0.789, 23.611], [5.062, 9.537, 23.185], [7.725, 0.787, 22.085], [1.506, 3.586, 15.454], [0.773, 9.56, 19.563], [1.948, 5.511, 16.169], [2.448, 8.671, 14.005], [3.585, 2.538, 21.798], [3.589, 6.036, 21.796], [3.504, 7.951, 18.29], [6.358, 0.788, 23.558], [2.475, 0.786, 22.081], [3.469, 4.033, 18.595], [2.76, 0.992, 11.608], [8.837, 9.537, 21.803], [2.477, 7.787, 22.082], [2.637, 7.629, 16.437], [9.168, 7.784, 23.61], [1.109, 7.788, 23.555], [7.724, 4.287, 22.082], [2.122, 2.561, 18.093], [3.403, 0.898, 18.323], [10.976, 2.481, 19.374], [9.79, 2.362, 17.708], [0.854, 3.003, 12.748], [5.007, 1.692, 14.955], [1.842, 6.141, 14.333], [10.409, 7.784, 19.32], [9.41, 1.527, 14.67], [3.327, 10.355, 13.354], [0.997, 0.843, 10.744], [5.638, 5.361, 13.806], [8.757, 7.062, 15.691], [8.145, 9.649, 14.466], [1.687, 2.347, 14.261], [10.653, 5.808, 17.115], [8.503, 8.801, 16.04], [5.652, 4.426, 16.525], [7.474, 9.305, 17.456], [2.358, 7.081, 11.942], [6.94, 1.435, 14.969], [6.864, 2.934, 17.309], [8.497, 8.613, 10.351], [5.327, 7.367, 18.777], [6.054, 5.878, 15.712]]}, "run_times": ["melt and quench of 2 cells with the learned potential PET-MAD, 64 runs (166 atoms): 3,304 to 5,383 s each on 4 vCPUs (AMD EPYC, Intel Xeon).", "r²SCAN relaxation, 123 runs (166 atoms): 114 to 1,283 s each on 16 vCPUs (AMD EPYC, Intel Xeon).", "HSE06 single point, 4 runs (166 atoms): 434 to 530 s each on 16 vCPUs (AMD EPYC)."]}